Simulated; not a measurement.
{"formula": "Gd2Ti2O5Te2", "space_group": "I4/mmm", "property": "magnetic ground state among collinear orders", "method": {"name": "r²SCAN+rVV10", "program": "dft", "known_error": "On compounds whose moments are Gd's in our tests, it told rightly whether a magnet has a net moment or is an antiferromagnet in 74 of 88, and gave a net moment to 14 of the 68 antiferromagnets. Its competing phases and elements may have used any of our builds. Put on one zero, their energies agreed within 0.13 meV per atom in nine of ten, but about one magnetic run in fifty ended in another state."}, "notes": ["The moments are spins alone, and a site's is that within a sphere whose radius is about 0.4 of its atom's shortest bond.", "The values with spin–orbit coupling rest on a further run, with no atom moved and the spins started along c. All the others leave it out.", "Without a U, r²SCAN+rVV10 can turn an insulating oxide or halide with moments into a metal."], "caution": "Some of these results are doubtful; see the notes after them.", "values": {"magnetic_order": "antiferromagnetic", "kind_of_order_is_decided_in_this_method": false, "net_moment_μB_per_formula_unit": 0.0, "site_moments_μB": {"Gd": [6.9, -6.9]}, "with_spin_orbit": {"sizes_of_spin_moments_μB": {"Gd": 6.87}}, "without_it_on_the_same_k_points": {"sizes_of_spin_moments_μB": {"Gd": 6.9}}, "list_of_orders": [{"order": "the ground state's order (spins opposed in half of the Gd–Gd pairs at 3.85 Å, half at 6.58 Å and all at 7.37 Å)", "energy_meV_per_magnetic_atom": -2.3}, {"order": "spins opposed in half of the Gd–Gd pairs at 3.85 Å, half at 6.58 Å and none at 7.37 Å", "energy_meV_per_magnetic_atom": -2.2}, {"order": "spins opposed in all of the Gd–Gd pairs at 3.85 Å, half at 6.58 Å and none at 7.37 Å", "energy_meV_per_magnetic_atom": -1.7}, {"order": "spins opposed in all of the Gd–Gd pairs at 3.85 Å, half at 6.58 Å and all at 7.37 Å", "energy_meV_per_magnetic_atom": -1.7}, {"order": "parallel spins", "energy_meV_per_magnetic_atom": 0}]}, "structure": {"cell": {"a": 3.854, "c": 26.71}, "sites": [["Gd", "4e", 0, 0, 0.362], ["Ti", "4e", 0, 0, 0.0672], ["O", "2a", 0, 0, 0], ["O", "8g", 0, 0.5, 0.0832], ["Te", "4e", 0, 0, 0.1938]], "relaxed_in": "r²SCAN+rVV10", "starting_structure": "a calculated one, made by putting other elements into a structure from the Materials Project or the Crystallography Open Database and relaxing it with the learned potential PET-OMat"}, "ground_state": {"method": "r²SCAN+rVV10", "program": "dft", "energy_above_hull_meV_per_atom": 49}, "notes_on_the_results": {"notes": ["By their coarse meshes of k-points, the list's energies can be several meV off.", "The magnetic order is undecided, since the lowest states are too close to rank with confidence. One of them has a net moment of 14.0 μB per formula unit, and the values are for another. Spins are opposed in half of the Gd–Gd pairs at 3.85 Å and in all at 5.45 Å. The spins form (101) layers 1.1 to 2.8 Å apart, two up and two down.", "This is the lowest state found from 12 collinear starts. The list's distances and energies, per Gd, are from rougher runs with fewer k-points, on the structure relaxed from parallel spins. With the two compared states relaxed and with the full k-points, this state lies 2.5 meV per Gd below parallel spins. The list leaves out further states, from −0.3 up.", "r²SCAN+rVV10 can choose the wrong magnetic order in a metal."]}}